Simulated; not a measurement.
{"subject": "A step of wet etching: the Sn–O bond of Sn(OH)₃–OSn(OH)₃, attacked in water by water, with 1 further water molecule", "context": "The cluster is a free molecule that stands for one site of SnO₂, with no lattice to hold it. A metal starts with at most four neighbours here, fewer than it has in many solids, and so may react far more easily than its film. Its levels include its uptake of water, which is taken to be fast, so they aren't like for like with a nonmetal's. It can take up only the case's own few waters, which it shares with any second metal, so it may still have too few. The etchant is met in rinses and every aqueous bath. Clusters and etchants are crossed systematically, so this needn't be a workable etch, and one step's rate isn't a film's etch rate.", "cluster_smiles": "[OH][Sn]([OH])([OH])[O:2][Sn:1]([OH])([OH])[OH]", "etchant_smiles": "[OH2:3]", "numbered_atoms": "1 is the centre, 2 leaves it, and 3 or an atom like it attacks. Protons on N, O, S and halogens are free to move, so the names are of the starting forms.", "total_charge": 0, "method": {"search": "A learned potential (OrbMol-v2), with a correction for the solvent that we fitted to DFT, searched at random for the complexes, intermediates and saddles, with protons passing directly or by way of the other molecules. It kept only paths on which the named etchant breaks the named bond, though a water may bind the centre too, and which leave the cluster's other bonds whole. So an attack by another of the molecules, on another bond or on a capping group may be faster. It also left out structures with a further bridge to a metal, which can be much lower. Most of that search ran on a quicker network that we taught to copy the potential, which then refined the lowest. A second search tried more of the waters on each metal, and other ways of sharing them and their protons, at the minima and saddles of the likelier paths, and a third did so again at those that then seemed to decide the barrier. DFT converged those that seemed clearly lower, and ωB97M-V chose among them. B3LYP-D4 binds each of a metal's ligands about 10 kJ/mol more weakly than ωB97M-V. That, and its liking for H₃O⁺, were then allowed for in choosing those forms, the paths and the side wells. All structures are closed shells, so no path by way of radicals, or of the solid's own electrons and holes, was searched.", "structures_and_vibrations": "B3LYP-D4 in PySCF, in a C-PCM continuum of water with SMD's radii (but at least 2 Å for metals), then converged the lowest candidates, followed each saddle downhill to both its ends by relaxations in short steps, and gave the vibrations, by differences of its forces. Its basis is def2-SVP on H to F, and def2-TZVP on heavier atoms without the main groups' f functions, with diffuse functions on N, chalcogens and halogens. Every structure, vibration and energy here is from DFT or beyond. ", "energies": "Final energies are single points by PySCF, in the def2-TZVPD basis with density fitting, in SMD's continuum of water at 25 °C, with SMD18's radii for Br and I and at least 2 Å for each metal. Elements past Kr have def2's scalar-relativistic core potentials, and there is no other relativity, no spin–orbit coupling and no counterpoise correction. The second continuum is C-PCM, with 1.2 times the van der Waals radii (1.32 Å for H, and at least 2.4 Å for metals) and no surface tensions. The values in a vacuum are on the same structures. There most ions with two or more negative charges don't bind their last electrons, which only the basis holds in. CCSD(T) is a composite estimate of its basis limit in a vacuum, with ωB97M-V's solvation energy added: Hartree–Fock in quadruple zeta, MP2's correlation extrapolated from triple and quadruple zeta (both by PySCF), and Psi4's DLPNO-CCSD(T) less its local MP2 in triple zeta, with its normal cut-offs, but for a tight one on pairs and looser ones on triples. The bases are jun-cc-pV(n+d)Z for H, B to F and Al to Cl, cc-pwCVnZ for the d block, and aug-cc-pwCVnZ less its highest diffuse shell for the heavier p block, with core potentials from Cu on. The d block's outer cores and the heavier p block's d shells are correlated, and other cores are frozen. On 14 small reactions of ours, the local approximation was 0.014 eV (0.6% of their mean size) from canonical CCSD(T) on average, and at most 0.04 eV (3%), and bound every complex a little too weakly.", "charges_and_bond_orders": "Charges, Wiberg's bond orders (both in intrinsic atomic orbitals) and frontier levels are ωB97M-V's in SMD. Atoms are numbered by their lines in that point's own structure, and angles are in degrees.", "free_energies": "A free energy adds to each method's energy the zero-point and thermal terms of a rigid rotor and harmonic oscillator, with Grimme's free-rotor entropy for soft modes, at 1 mol/L. Each state is the lowest arrangement that was found for it, with no symmetry number or entropy of conformers, so values are for one bond. Changes of conformer and of hydrogen bonds, the moves of protons away from an intermediate's centre or within the reactants' and products' complexes, and a metal's uptake of water are all taken to be fast.", "barriers_and_rates": "The barrier is the largest rise in free energy along the path, from the separate reactants, their complex, or any intermediate that is reached before that rise's top. B3LYP-D4, with estimated thermal terms, judges which minima off the path are so reached. But where such a minimum seemed deep enough to raise the barrier, and its way in lay within about 30 kJ/mol of that top, ωB97M-V at 25 °C settles it for all methods. Every method's barrier is along the path that is lowest by ωB97M-V, which needn't be its own lowest. Rates are Eyring's, with no tunnelling or recrossing. The continuum is that of pure water at 25 °C at every temperature, which is a rough stand-in for a hot or concentrated bath, and its own entropy is counted in the energy. Bringing molecules together costs a gas's entropy here, so a barrier from the separate reactants probably grows too fast with temperature, by roughly 15 kJ/mol in 100 K, and these rates give no reliable activation energy."}, "known_errors": "These calculations missed their check against measurements, in every method. On 31 measured rates of molecules in water, ωB97M-V's barriers are 13 kJ/mol (17%) off on average, which is over a hundredfold in rate. It orders 49 of 53 clearly different pairs of molecules' rates rightly, but its differences are about as far off as the measured ones are large. Against 19 etch rates of Si, Ge and their compounds, each taken as one site's barrier, it's 27 kJ/mol (30%) off, and orders only 16 of 21 clear pairs rightly, so it doesn't predict selectivities. Its 22 activation energies are 30 kJ/mol (51%) too low on average. No molecule tested an oxidation, fluoride's attack on Si, or any bond of Si or Ge but Si–O, and nothing tested HfO₂, ZrO₂, a low-k film or any III–V compound but AlN. For metals, ωB97M-V's barriers are 15 kJ/mol (29%) too low on average for eight exchanges on dissolved Al and Ga. Against nine etch rates of metals' oxides they are 44 (54%) too low, and order only 8 of 14 clear pairs rightly. In our own tests, three new searches in place of the one, with an earlier and less thorough way of following them up, moved 102 barriers by 4 kJ/mol (6%) on average, 13 of them by over 10, and by at most 26. Converging and vibrating the structures again in a triple-zeta basis on every atom moved 21 smaller cases' barriers by 1.2 kJ/mol (1.4%) on average, and by at most 4. The forces leave out the grid's response. Adding it, on a finer grid, moved 34 structures' free energies by 0.3 kJ/mol on average (0.4% of a typical barrier), and by at most 3.", "separate_reactants": {"about": "The zero of every level is the cluster alone at 1 mol/L, and the etchant together with its waters at 27.7 mol/L, which is pure water's 55.3 shared among such clusters, each in the continuum. Its metal has taken up no more water there, so the other levels include any that it then binds.", "cluster": {"centre": "Sn6", "centre's_charge": 2.04, "centre's_neighbours": [{"atoms": "Sn6–O5", "group": "O(Sn), which leaves", "length_ang": 1.967, "bond_order": 0.71, "charge": -1.03, "hydrogen_bonds_accepted": 0}, {"atoms": "Sn6–O7", "group": "OH", "length_ang": 1.975, "bond_order": 0.72, "charge": -0.91, "hydrogen_bonds_accepted": 0, "angle_from_the_leaving_atom": 105}, {"atoms": "Sn6–O8", "group": "OH", "length_ang": 1.995, "bond_order": 0.66, "charge": -0.9, "hydrogen_bonds_accepted": 1, "angle_from_the_leaving_atom": 103}, {"atoms": "Sn6–O9", "group": "OH", "length_ang": 1.979, "bond_order": 0.71, "charge": -0.91, "hydrogen_bonds_accepted": 0, "angle_from_the_leaving_atom": 114}], "highest_filled_eV": -11.376, "lowest_empty_eV": -0.592}, "etchant_with_its_waters": {"molecules": "2 H₂O", "highest_filled_eV": -11.431}}, "mechanism": "hydrolysis, in which the metal's uptake of water isn't counted as a step of its own", "lowest_path_found": [{"point": "the reactants' complex", "molecules": "Sn₂H₁₀O₉", "free_energy_at_25_C_kJ_per_mol": {"ωB97M-V": -34.3, "PBE0-D3(BJ)": -26.9, "r²SCAN-D4": -45.2, "LC-ωPBE-D3(BJ)": -30.6, "ωB97M-V in C-PCM": -44.0}, "energy_without_thermal_terms_by_ωB97M-V_kJ_per_mol": -95.6, "centre": "Sn6", "centre's_charge": 2.0, "centre's_neighbours": [{"atoms": "Sn6–O5", "group": "OH(Sn), which leaves", "length_ang": 2.152, "bond_order": 0.39, "charge": -0.86, "hydrogen_bonds_accepted": 0}, {"atoms": "Sn6–O7", "group": "OH", "length_ang": 2.01, "bond_order": 0.62, "charge": -0.9, "hydrogen_bonds_accepted": 1, "angle_from_the_leaving_atom": 83}, {"atoms": "Sn6–O8", "group": "OH", "length_ang": 2.027, "bond_order": 0.57, "charge": -0.87, "hydrogen_bonds_accepted": 1, "angle_from_the_leaving_atom": 83}, {"atoms": "Sn6–O9", "group": "OH", "length_ang": 2.03, "bond_order": 0.62, "charge": -0.95, "hydrogen_bonds_accepted": 0, "angle_from_the_leaving_atom": 174}, {"atoms": "Sn6–O11", "group": "OH", "length_ang": 1.998, "bond_order": 0.67, "charge": -0.93, "hydrogen_bonds_accepted": 0, "angle_from_the_leaving_atom": 84}]}, {"point": "saddle 1", "what": "Between the two ends of its descents, Sn6–O5 breaks.", "unstable_mode_per_cm": "78i", "that_mode_mostly_changes": ["O5–Sn6"], "free_energy_at_25_C_kJ_per_mol": {"ωB97M-V": -2.4, "PBE0-D3(BJ)": 0.5, "r²SCAN-D4": -11.8, "LC-ωPBE-D3(BJ)": 1.5, "ωB97M-V in C-PCM": -6.8}, "energy_without_thermal_terms_by_ωB97M-V_kJ_per_mol": -64.5, "centre": "Sn6", "centre's_charge": 2.02, "centre's_neighbours": [{"atoms": "Sn6–O5", "group": "OH(Sn), which leaves", "length_ang": 3.187, "bond_order": 0.05, "charge": -0.9, "hydrogen_bonds_accepted": 1}, {"atoms": "Sn6–O7", "group": "OH", "length_ang": 2.01, "bond_order": 0.61, "charge": -0.87, "hydrogen_bonds_accepted": 1, "angle_from_the_leaving_atom": 80}, {"atoms": "Sn6–O8", "group": "OH", "length_ang": 1.973, "bond_order": 0.72, "charge": -0.92, "hydrogen_bonds_accepted": 0, "angle_from_the_leaving_atom": 62}, {"atoms": "Sn6–O9", "group": "OH", "length_ang": 1.981, "bond_order": 0.71, "charge": -0.92, "hydrogen_bonds_accepted": 0, "angle_from_the_leaving_atom": 162}, {"atoms": "Sn6–O11", "group": "OH", "length_ang": 1.972, "bond_order": 0.73, "charge": -0.93, "hydrogen_bonds_accepted": 0, "angle_from_the_leaving_atom": 80}]}, {"point": "the products' complex", "molecules": "SnH₆O₅ + SnH₄O₄", "free_energy_at_25_C_kJ_per_mol": {"ωB97M-V": -3.1, "PBE0-D3(BJ)": -4.2, "r²SCAN-D4": -13.2, "LC-ωPBE-D3(BJ)": -1.1, "ωB97M-V in C-PCM": -0.6}, "energy_without_thermal_terms_by_ωB97M-V_kJ_per_mol": -65.4, "centre": "Sn6", "centre's_charge": 2.02, "centre's_neighbours": [{"atoms": "Sn6–O5", "group": "OH(Sn), which leaves", "length_ang": 3.776, "bond_order": 0, "charge": -0.89, "hydrogen_bonds_accepted": 1}, {"atoms": "Sn6–O7", "group": "OH", "length_ang": 1.966, "bond_order": 0.74, "charge": -0.94, "hydrogen_bonds_accepted": 0}, {"atoms": "Sn6–O8", "group": "OH", "length_ang": 1.973, "bond_order": 0.74, "charge": -0.91, "hydrogen_bonds_accepted": 0}, {"atoms": "Sn6–O9", "group": "OH", "length_ang": 1.974, "bond_order": 0.72, "charge": -0.94, "hydrogen_bonds_accepted": 0}, {"atoms": "Sn6–O11", "group": "OH", "length_ang": 2.013, "bond_order": 0.6, "charge": -0.88, "hydrogen_bonds_accepted": 1}]}], "barrier": {"at_25_C_kJ_per_mol": {"ωB97M-V": 31.9, "PBE0-D3(BJ)": 27.4, "r²SCAN-D4": 33.4, "LC-ωPBE-D3(BJ)": 32.2, "ωB97M-V in C-PCM": 43.4}, "range_over_the_methods_kJ_per_mol": 16.0, "that_range_as_percent_of_ωB97M-V's_barrier": 50, "by_ωB97M-V_it_runs": "from the reactants' complex to saddle 1", "its_parts_by_ωB97M-V_kJ_per_mol": {"energy_in_a_vacuum": 34.8, "the_continuum": -3.7, "zero_point_energy": 0.5, "thermal_enthalpy": -1.5, "minus_T_times_entropy": 1.8}, "the_same_rise_by_the_structures'_B3LYP-D4_kJ_per_mol": 28.6}, "rates": [{"celsius": 25, "barrier_by_ωB97M-V_kJ_per_mol": 31.9, "log10_of_the_rate_per_second_in_pure_water": {"ωB97M-V": 7.2, "PBE0-D3(BJ)": 8.0, "r²SCAN-D4": 6.9, "LC-ωPBE-D3(BJ)": 7.2, "ωB97M-V in C-PCM": 5.2}}, {"celsius": 80, "barrier_by_ωB97M-V_kJ_per_mol": 32.3, "log10_of_the_rate_per_second_in_pure_water": {"ωB97M-V": 8.1, "PBE0-D3(BJ)": 8.8, "r²SCAN-D4": 7.9, "LC-ωPBE-D3(BJ)": 8.0, "ωB97M-V in C-PCM": 6.4}}, {"celsius": 160, "barrier_by_ωB97M-V_kJ_per_mol": 33.1, "log10_of_the_rate_per_second_in_pure_water": {"ωB97M-V": 9.0, "PBE0-D3(BJ)": 9.5, "r²SCAN-D4": 8.8, "LC-ωPBE-D3(BJ)": 8.9, "ωB97M-V in C-PCM": 7.7}}], "net_reaction": {"about": "That bond's reaction with the neutral reagent, between separate molecules in the continuum with no explicit water, each at 1 mol/L but for water, which is pure. Against eight measured equilibria, ωB97M-V's net reactions are 28 kJ/mol (109%) too favourable for the four in which HF replaces a borate's OH, and 6 (47%) off on average for the rest.", "smiles": "O + [OH][Sn]([OH])([OH])[O][Sn]([OH])([OH])[OH] >> [OH][Sn]([OH])([OH])[OH] + [OH][Sn]([OH])([OH])[OH]", "free_energy_at_25_C_kJ_per_mol": {"ωB97M-V": -12.3, "PBE0-D3(BJ)": -11.3, "r²SCAN-D4": -11.2, "LC-ωPBE-D3(BJ)": -11.4, "CCSD(T)": -8.0, "ωB97M-V in C-PCM": -9.2}, "energy_without_thermal_terms_by_ωB97M-V_kJ_per_mol": 21.3}, "starts_in_the_search": 11772, "series": ["M(OH)₃–OM(OH)₃, in which what changes is the element M", "Sn(OH)₃ bound to a metal through O, in which what changes is the group that leaves", "Sn(OH)₃–OSn(OH)₃ with each etchant"], "structures_ang": {"the separate cluster": ["O -0.421 2.334 -2.634", "Sn 0.180 0.632 -1.827", "O -1.184 -0.805 -1.900", "O 1.748 0.266 -2.974", "O 0.705 0.895 0.064", "Sn 0.072 -0.106 1.635", "O -0.636 1.274 2.857", "O -1.339 -1.302 0.886", "O 1.493 -1.067 2.622", "H -1.204 2.687 -2.177", "H -1.347 -1.128 -0.982", "H 2.152 -0.593 -2.761", "H -0.697 0.946 3.771", "H -1.331 -2.187 1.290", "H 1.810 -1.846 2.132"], "the reactants' complex": ["O -0.312 3.799 0.756", "Sn -0.400 1.997 -0.144", "O -1.994 2.479 -1.235", "O -0.812 1.083 1.745", "O -0.748 0.020 -0.834", "Sn 0.264 -1.821 -0.367", "O 1.848 -0.847 -1.131", "O -0.295 -1.373 1.529", "O 1.217 -3.500 0.261", "O 1.511 1.860 -0.649", "O -1.076 -2.640 -1.602", "H 0.527 3.916 1.230", "H -2.230 3.411 -1.093", "H -0.579 0.071 1.786", "H -0.441 1.534 2.524", "H 0.175 -1.887 2.205", "H 1.596 -3.987 -0.488", "H 1.738 0.924 -0.873", "H -1.672 -0.122 -1.100", "H -0.994 -3.608 -1.591", "H 2.676 -1.312 -0.929"], "saddle 1": ["O -1.886 0.217 -0.816", "Sn -0.478 1.655 -0.773", "O -0.849 3.548 -0.271", "O -0.691 1.396 1.414", "O 1.310 0.778 -0.501", "Sn 0.779 -2.114 0.728", "O 0.056 -0.957 2.204", "O 2.648 -1.546 0.457", "O 1.045 -3.973 1.357", "O -0.363 2.074 -2.754", "O -0.491 -2.162 -0.780", "H -2.358 0.232 -1.665", "H -0.826 4.111 -1.062", "H -0.211 2.059 1.939", "H -0.405 0.485 1.759", "H 2.610 -0.610 0.179", "H 0.219 -4.485 1.328", "H -0.189 1.273 -3.275", "H 1.776 0.743 -1.353", "H -1.033 -1.329 -0.808", "H -0.662 -1.395 2.692"], "the products' complex": ["O 2.199 1.619 -2.201", "Sn 1.637 0.837 -0.415", "O 1.418 -1.076 -0.989", "O 1.203 -0.016 1.578", "O -0.050 1.900 -0.145", "Sn -2.151 -1.219 0.199", "O -1.059 -2.193 -1.115", "O -3.848 -2.218 0.321", "O -2.483 0.686 -0.196", "O 3.295 1.420 0.528", "O -1.039 -1.324 1.874", "H 1.517 1.474 -2.877", "H 1.794 -1.188 -1.878", "H 0.330 -0.512 1.711", "H 1.269 0.629 2.302", "H -4.530 -1.715 0.799", "H -1.607 1.162 -0.176", "H 3.854 1.940 -0.072", "H -0.098 2.607 -0.810", "H -1.510 -1.000 2.661", "H -0.139 -1.813 -1.099"]}, "run_times": ["search by a learned potential (OrbMol-v2) plus a model of solvation, 5 runs (6 to 21 atoms): 49 to 1,113 s each on 16 vCPUs (AMD EPYC).", "convergence of saddles, with the descents to their ends, by B3LYP-D4 in C-PCM water, in PySCF (21 atoms): 481 s on 8 vCPUs (AMD EPYC).", "relaxation of the lowest candidates by B3LYP-D4 in C-PCM water, in PySCF, 3 runs (15 to 21 atoms): 288 to 739 s each on 8 vCPUs (AMD EPYC).", "vibrations by B3LYP-D4 in C-PCM water, in PySCF, 4 runs (15 to 21 atoms): 254 to 885 s each on 16 vCPUs (AMD EPYC, Intel Xeon).", "def2-TZVPD single points in PySCF, in four functionals in SMD water, and in ωB97M-V also in C-PCM and a vacuum, 7 runs (3 to 21 atoms): 18 to 705 s each on 4 vCPUs (AMD EPYC, Intel Xeon).", "search by a learned potential (OrbMol-v2) plus a model of solvation, 3 runs (3 to 9 atoms): 10 to 143 s each on 4 vCPUs (AMD EPYC).", "relaxation of the lowest candidates by B3LYP-D4 in C-PCM water, in PySCF, 3 runs (3 to 9 atoms): 16 to 108 s each on 4 vCPUs (AMD EPYC).", "vibrations by B3LYP-D4 in C-PCM water, in PySCF, 3 runs (3 to 9 atoms): 7 to 149 s each on 4 vCPUs (AMD EPYC, Intel Xeon)."]}